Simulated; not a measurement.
{"formula": "CdGa2S4", "space_group": "I-4", "property": "relaxed structure and ground state", "method": {"name": "optB86b-vdW", "program": "VASP 6.6.1", "in_general": "The crystal is relaxed with density functional theory in VASP, a plane-wave PAW code, using optB86b-vdW, a nonlocal van der Waals functional, with spin. DFT starts from a learned potential's guess (PET-MAD or PET-OMat) where that lies near the starting structure, and from the starting structure too where the guess goes far. A few collinear magnetic orders are tried wherever a moment survives, and the relaxation keeps the starting symmetry unless such an order lowers it. All this is at 0 K, for perfectly ordered crystals, without zero-point energy, spin–orbit coupling or a Hubbard U. VASP gives the energies, forces and stresses, and our own optimiser moves the atoms and the cell, with the stress corrected for the finite cutoff."}, "values": {"volume_Å3_per_atom": 22.53, "density_g_per_cm3": 4.0, "formation_energy_eV_per_atom": -0.722, "band_gap_eV": 2.12, "least_direct_gap_eV": 2.12, "magnetic_order": "none"}, "structure": {"cell": {"a": 5.55, "c": 10.239}, "sites": [["Cd", "2a", 0, 0, 0], ["Ga", "2b", 0, 0, 0.5], ["Ga", "2c", 0, 0.5, 0.25], ["S", "8g", 0.2271, 0.2357, 0.6384]], "relaxed_in": "optB86b-vdW", "starting_structure": "a measured one from the Crystallography Open Database", "before_relaxation": {"space_group": "I-4", "cell": {"a": 5.576, "c": 10.074}, "sites": [["Cd", "2a", 0, 0, 0], ["Ga", "2b", 0, 0, 0.5], ["Ga", "2c", 0, 0.5, 0.25], ["S", "8g", 0.23, 0.24, 0.64]]}}, "measured": ["Measured at an unlisted temperature: a = 5.576 Å and c = 10.074 Å (Hahn et al., Zeitschrift für anorganische und allgemeine Chemie 279, 241, 1955; COD 1537372). The relaxed volume is 0.7% larger. In the measured cell, the relaxed fractional coordinates put every atom within 0.04 Å of its measured place."], "notes_on_the_results": {"notes": ["Relaxed CdGa₂S₄: space group I-4, 7 atoms in the primitive cell, 22.53 Å³ per atom, 4.00 g/cm³", "Neighbours: Cd has 4 S at 2.54 Å [CdS₄ tetrahedron]. Ga1 has 4 S at 2.30 Å [GaS₄ tetrahedron, angles 104 to 112°]. Ga2 has 4 S at 2.30 Å [GaS₄ tetrahedron, angles 104 to 121°]. S has 2 Ga at 2.30 Å (110° apart) and 1 Cd at 2.54 Å. The shortest Cd–Ga distance is 3.78 Å and Ga–Ga 3.78 Å.", "Formation energy: −0.722 eV per atom, from hcp Cd (space group P6_3/mmc), α-Ga (space group Cmce) and orthorhombic S₈ (space group Fddd).", "Magnetism: no moments survive from a start with parallel spins.", "Band gap (optB86b-vdW): 2.12 eV, direct, at Γ."]}, "run_times": {"this_calculation": ["VASP, optB86b-vdW single point, 2 runs (7 atoms): 28 s (32 k-points, spin-polarised, light settings) and 37 s (128 k-points) on 16 vCPUs.", "The learned potential PET-OMat, finite-difference Hessian to precondition DFT's relaxation (7 atoms): 9 s on 4 vCPUs (Intel Xeon).", "VASP, optB86b-vdW relaxation (7 atoms, 32 k-points, 3 steps): 48 s on 16 vCPUs (AMD EPYC).", "VASP, optB86b-vdW single point with band energies (7 atoms, 4×4×4 k-mesh, bands at 98 k-points): 88 s on 16 vCPUs (Intel Xeon).", "Together these used 54 vCPU-minutes."]}}